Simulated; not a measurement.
{"formula": "C4H12F2Ga2N2O8P2", "space_group": "P-1", "property": "Seebeck coefficient against doping and temperature", "of": {"carriers": "electrons"}, "method": {"name": "Boltzmann equation at a constant relaxation time, on HSE06's bands with spin–orbit coupling, as our own script fitted them to its levels and r²SCAN's", "program": "The DFT code and BoltzTraP2 26.3.1", "known_error": "In our only tests with gaps over 1 eV in r²SCAN, on three oxides and TiCoSb, whose gaps reach 2.2 eV, it fell short of all 14 measured coefficients, typically by a third. Our checks add no k-points between the lines that a note describes, so a value can occasionally be off by several times what they show, above all where many bands cross near an edge, as in a supercell."}, "notes": ["Each mass is that of one parabolic band with as many electrons and the same conductivity or Seebeck coefficient.", "The values without an axis are for grains of all orientations side by side. In so low a symmetry the axes are the conductivity's principal ones, which are found anew at each doping and temperature.", "While one sign of carrier conducts, the coefficient depends on how the relaxation time changes with energy, and not on its length. The second set of values has scattering in proportion to the density of states, which in doped crystals missed measurements by more, nearly always falling short, and sometimes had the wrong sign.", "The highest power factor is sought among the dopings of 10¹⁷ to 10²¹ per cm³ that give the coefficient the carriers' own sign, and leave the Fermi level within 0.5 eV of the gap.", "Doping only moves the Fermi level in the static crystal's bands, which is crude at 10²¹ per cm³. Phonon drag and polarons are left out, and whether the crystal can be so doped or so heated isn't calculated.", "The remaining notes are on the crystal's structure and ground state.", "The gap in r²SCAN+rVV10 is typically 20 to 30% too narrow, by our tests."], "values": {"net_doping_per_cm3": [1e+18, 1e+19, 1e+20, 1e+21], "seebeck_coefficient_microvolt_per_K": {"300 K": [-451, -257, -95, -20], "600 K": [-542, -345, -162, -40], "900 K": [-595, -398, -208, -59]}, "seebeck_coefficient_with_scattering_by_density_of_states_microvolt_per_K": {"300 K": [-405, -213, -63, -16], "600 K": [-491, -295, -117, -30], "900 K": [-543, -346, -160, -43]}, "seebeck_coefficient_by_axis_microvolt_per_K": {"best conducting": {"300 K": [-452, -258, -97, -23], "600 K": [-546, -349, -167, -45], "900 K": [-602, -404, -215, -65]}, "second": {"300 K": [-451, -257, -96, -21], "600 K": [-544, -347, -165, -42], "900 K": [-599, -402, -212, -61]}, "third": {"300 K": [-448, -254, -90, -2], "600 K": [-530, -333, -146, -8], "900 K": [-572, -374, -179, -18]}}, "conductivity_over_relaxation_time_1e18_per_ohm_m_s": {"300 K": [0.04, 0.4, 3.8, 29], "600 K": [0.038, 0.38, 3.7, 28], "900 K": [0.036, 0.36, 3.5, 28]}, "conductivity_over_relaxation_time_by_axis_1e18_per_ohm_m_s": {"best conducting": {"300 K": [0.049, 0.49, 4.8, 42], "600 K": [0.048, 0.48, 4.7, 42], "900 K": [0.047, 0.47, 4.6, 41]}, "second": {"300 K": [0.044, 0.44, 4.2, 36], "600 K": [0.042, 0.42, 4.1, 35], "900 K": [0.041, 0.41, 4.0, 34]}, "third": {"300 K": [0.026, 0.26, 2.4, 8.4], "600 K": [0.024, 0.23, 2.2, 8.3], "900 K": [0.021, 0.2, 1.9, 8.1]}}, "fermi_level_above_the_conduction_band_bottom_eV": {"300 K": [-0.07, 0.0, 0.1, 0.44], "600 K": [-0.2, -0.07, 0.08, 0.43], "900 K": [-0.34, -0.16, 0.04, 0.43]}, "conductivity_mass_in_electron_masses": {"300 K": [0.71, 0.71, 0.74, 0.98], "600 K": [0.74, 0.74, 0.77, 0.99], "900 K": [0.78, 0.78, 0.81, 1.0]}, "seebeck_mass_in_electron_masses": {"300 K": [0.72, 0.72, 0.73, 0.67], "600 K": [0.73, 0.73, 0.74, 0.67], "900 K": [0.73, 0.73, 0.74, 0.67]}, "highest_power_factor_over_relaxation_time_1e10_W_per_m_K2_s": {"300 K": 3.6, "600 K": 9.8, "900 K": 17}, "doping_at_that_power_factor_per_cm3": {"300 K": 5e+19, "600 K": 1e+20, "900 K": 2e+20}, "seebeck_coefficient_at_that_power_factor_microvolt_per_K": {"300 K": -131, "600 K": -136, "900 K": -148}, "gap_of_these_bands_eV": 6.84}, "structure": {"cell": {"a": 5.037, "b": 6.295, "c": 8.88, "alpha": 77.1, "beta": 79.74, "gamma": 89.31}, "sites": [["N", "2i", 0.1438, 0.4997, 0.3458], ["H", "2i", -0.0072, 0.4652, 0.2889], ["H", "2i", 0.07, 0.8358, 0.2949], ["H", "2i", 0.1974, 0.1664, 0.438], ["H", "2i", 0.2627, 0.7487, 0.4449], ["H", "2i", 0.3235, 0.5154, 0.2656], ["H", "2i", 0.3396, 0.3477, 0.5295], ["Ga", "2i", 0.3335, 0.8061, 0.8571], ["C", "2i", 0.0897, 0.7087, 0.3972], ["C", "2i", 0.1642, 0.3148, 0.4809], ["P", "2i", 0.2383, 0.2746, 0.9371], ["O", "2i", 0.0712, 0.7531, 0.0378], ["O", "2i", 0.3183, 0.2558, 0.0994], ["O", "2i", 0.3165, 0.5002, 0.8265], ["O", "2i", 0.381, 0.111, 0.8499], ["F", "2i", 0.2653, 0.8763, 0.6593]], "relaxed_in": "r²SCAN+rVV10", "starting_structure": "a measured one from the Crystallography Open Database"}, "ground_state": {"method": "r²SCAN+rVV10", "program": "dft", "energy_above_hull_meV_per_atom": 65, "magnetic_order": "none"}, "notes_on_the_results": {"notes": ["The bands are r²SCAN's, corrected by a fit to HSE06's own levels at 40 k-points. Near the edges the fit misses a point that is left out of it by about 1 meV, on average.", "The bands have a gap of 6.84 eV, against a gap of 5.59 eV in r²SCAN with spin–orbit coupling.", "Within 0.3 eV of their bottom, the conduction bands have minima at Γ (one valley).", "The sums count the calculated bands' states within 1.2 eV of the band edges, with BoltzTraP2's limit on the Fermi function's argument (fd._FD_XMAX) set to 60. For the second set, our script finds the mean squared velocity at each energy in bins of 0.005 meV, on up to eight randomly shifted k-meshes.", "BoltzTraP2 interpolated the bands from 706 k-points that symmetry leaves distinct, and misses further points near the edges by about 1 meV. The crystal's lattice planes lie up to 8.5 Å apart, so each k-point near a band edge was put on a line of 16 across the zone, at right angles to those planes. As a check, the sums were repeated with lines of half as many, and with a Fourier series that is smoother from one line to the next, each time with other random shifts. That changes the given tables of Seebeck coefficients and conductivities by 1% or less, with a coefficient's size taken as at least 86 μV/K and at most 500."]}, "run_times": {"this_property": ["r²SCAN single point, 2 runs (32 atoms): 8 s (40 k-points) and 14 s (160 k-points) on 16 vCPUs (AMD EPYC).", "r²SCAN single point with band energies, 2 runs (32 atoms, 40 k-points): 9 s (bands at 21 k-points) and 18 s (bands at 100 k-points) on 16 vCPUs (AMD EPYC).", "r²SCAN+SOC single point with band energies, 6 runs (32 atoms, 40 k-points): from 25 s (bands at 10 k-points) to 92 s (bands at 60 k-points) on 16 vCPUs (Intel Xeon), summing to 4.8 min.", "Gaussian-process model of a hybrid's correction to the bands, 3 runs: 1 to 2 s each on 4 vCPUs (Intel Xeon), summing to 4 s.", "HSE06+SOC single point with band energies, 2 runs (32 atoms, 18 k-points, light settings): 2.9 min (bands at 12 k-points) and 3.1 min (bands at 18 k-points) on 16 vCPUs (Intel Xeon).", "r²SCAN+SOC single point with band energies, 5 runs (32 atoms, 40 k-points, bands at 95 k-points): 55 s to 2.4 min each on 16 vCPUs (Intel Xeon), summing to 7.5 min.", "BoltzTraP2, band interpolation and Boltzmann transport, 3 runs (32 atoms, 7 bands): from 18 s (382 irreducible k-points) to 23 s (706 irreducible k-points) on 4 vCPUs (AMD EPYC), summing to 62 s.", "BoltzTraP2, band interpolation and search for valleys (32 atoms, 7 bands, 237 irreducible k-points): 4 s on 4 vCPUs (AMD EPYC).", "Together these used 5.2 vCPU-hours."]}}